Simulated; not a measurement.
{"property": "capture of carriers at a defect's level", "host": "silicon", "formula": "Si", "space_group": "Fd-3m", "defect": "In on a site of Si next to Se on a site of Si", "symbol": "In_Si–Se_Si", "level": "(+1/0)", "series": ["Capture at the levels of In_Si–Se_Si in silicon", "Capture at the (+1/0) level of In_Si in silicon, alone and with a neighbouring defect", "Capture at the (+1/0) level of Se_Si in silicon, alone and with a neighbouring defect"], "method": "Every value is calculated by DFT, and not measured, in our plane-wave PAW DFT code. Each is under its method's name: the screened hybrid HSE06; DD-r²SCAN, which is r²SCAN with a share of 1/ε∞ = 0.089 of unscreened exact exchange; the middle-range hybrid HISS; or plain r²SCAN, whose gap is too narrow. The cell has 216 sites, on r²SCAN's lattice, with a shifted 2×2×2 k-mesh and smooth cutoffs centred on 300 eV (HSE06 and HISS) and 450 eV (DD-r²SCAN and r²SCAN). Each charge's start came from a search of many sites, shapes and spins in r²SCAN and HSE06, on an earlier build. HSE06 relaxed those starts. To find two states that a downhill path joins, one charge's structure is then given the other charge and relaxed. Each method relaxed both states at those spins, and followed each along the line through the minima, with closed shells kept unpolarised. Lower electronic states were searched for at both minima's structures, and not at the other points. The points take a looser SCF tolerance than the default, which moved a test's energy by under 0.2 meV. Where the carrier leaves its orbital on the defect, the difference of the two curves is extended as a straight line. Levels have Kumagai and Oba's correction (Phys. Rev. B 89, 195205), and count from that method's own band edges. Cross-sections follow Alkauskas, Yan and Van de Walle (Phys. Rev. B 90, 075202), on each method's anharmonic curves. All take HSE06's electron–phonon coupling with the bands within 26 meV of the edge, uncorrected for the cell's charge, and a point charge's Sommerfeld factor at HSE06's harmonic mean mass. That analysis is by our own code. There is no spin–orbit coupling, dispersion term, vibrational entropy or narrowing of the gap by vibrations.", "lab_check": {"result": "This kind missed most of the marks that were set before it was compared with measurements. Only its levels passed. The figures are HSE06's, mostly for Si, Ge and GaN, and no gate oxide or silicon nitride was checked.", "levels": "Passed in HSE06 and DD-r²SCAN, and missed in the other two. 55 of 57 were found, and missed by 0.13 eV on average (10% of the gap), and by up to 0.67. DD-r²SCAN's missed by 0.13, HISS's by 0.18 and r²SCAN's by 0.28. Differences within a host missed by 0.14 eV, which is 90% of their mean size, though those over 0.2 eV had the right sign in 93% of pairs. The only three in oxides (Ga₂O₃ and ZnO) were all about 0.4 eV too shallow (34 to 71% of their depth). HSE06's gaps of GaN and AlN are 8% too narrow, and the other hybrids' 5 to 16% too wide. Oxides' gaps may be further off.", "relaxation_energies": "Missed. 20 were too large by 0.17 eV on average (53% of the measured mean), as an offset and not a factor, and the other hybrids' were larger still. In GaN about 0.07 eV of that comes from how the measured ones are defined. Changes within a host were good to 28%, and those over 0.1 eV had the right sign in 96% of pairs. Ten phonon energies were 37% too low, largely as they leave out the ions beyond the cell.", "light": "Missed. All 16 energies were too low, by 0.45 eV on average (17%; DD-r²SCAN's missed by 12% and HISS's by 11%) and by up to 1.3 in ZnO, though changes over 0.2 eV within a host all had the right sign. Ten widths in GaN were within 11% on average, but their order was unreliable.", "cross_sections": "Missed badly. 30 of 44 got a value. The 16 that release under three times their relaxation energy were off by a median factor of 10, and by up to 10⁵. The other 14 were off by a median factor of about 6,000, and by up to 10¹⁰ or more, nearly all too low, as were all 7 at attractive centres.", "barriers": "Missed. The cross-sections' own had a value for only 11, which missed by 0.02 eV on average, or as much as their size. Of the 16 classical barriers on the curves, 8 were under 0.1 eV, and the rest were 0.12 to 2.3 eV. So a high barrier or a small cross-section here doesn't show that the real capture is slow."}, "known_error": "A random sample, of 69 levels of 25 defects, was repeated in HSE06 in a cell about twice as large, at one k-point. In gaps over 2 eV the levels moved by 0.3% of the gap on average, the relaxation energies by 1.5% of their mean and the barriers by 5% of theirs. In narrower gaps those were 1.3%, 7% and 27%, the last mostly in a few cases. Cross-sections typically moved under twofold, but at worst by over 10⁵ (in Ge). By the later, fuller set of those repeats, about one in nine distances between the minima, and one in seven Huang–Rhys factors, moved by 10% or more. Searching 26 crossings in all coordinates changed their barriers by about 20% of their mean, and lowered 5 by over 0.1 eV. In a small cell, VASP's HSE06 repeated 172 sums of the two relaxation energies to 0.3% of their mean in the wider gaps, and to 0.5% in the narrower. In one more it ended in another electronic state, and was 55% higher. A barrier that rests on an extended curve is rough. Searching 61 defects again, with three times the random moves, found a lower state at 7 of their 183 stable charges (4%).", "definitions": "Q is the mass-weighted distance along the straight line from the higher charge's minimum (x = 0) to the lower's (x = 1). A charge's relaxation energy is its energy at the other's structure above its own minimum. Its phonon energy is from the cell's curvature along Q about that minimum, and its Huang–Rhys factor counts the phonons in its relaxation. A barrier on the curves is the least classical energy at which the two states meet, with the carrier at its band's edge. Tunnelling or a crossing off the line can make a real activation energy far lower, and a repulsive centre's field adds to it. Marcus's is (released − λ)²/4λ, for the mean relaxation energy λ, where the two are within twofold. A capture is inverted if it releases more than the final charge's relaxation energy. Light's energies are vertical ones, between the level and that band's edge. They're given where they lie in the gap and both charges keep the carrier on the defect, and don't show that it glows. A width is at half height, for a Gaussian. It takes one vibration along the line for all those in the cell, and so is narrower than they would give wherever soft and stiff ones both take part. A cross-section is for direct capture by many phonons alone, into one final structure, and is the coefficient over √(3kT/m), with the density-of-states mass. It leaves out capture through excited or hydrogen-like states, other vibrations, Auger capture and light, so a real one can be far larger. The carrier is taken to be in its band, though many oxides trap holes by themselves. A host's atom between the sites, with an empty site beside it, has sometimes just swung aside by about 1 Å, with its bonds whole. A small v is a vacancy.", "band_gap_eV": {"HSE06": 1.14, "DD-r²SCAN": 1.15, "HISS": 1.42, "r²SCAN": 0.77}, "level_above_valence_band_eV": {"HSE06": 0.95, "DD-r²SCAN": 0.88, "HISS": 1.22, "r²SCAN": 0.61}, "distance_between_the_minima_u½Å": {"HSE06": 1.3, "DD-r²SCAN": 1.37, "HISS": 1.21, "r²SCAN": 1.22}, "longest_move_of_an_atom_Å": {"HSE06": 0.09, "DD-r²SCAN": 0.09, "HISS": 0.08, "r²SCAN": 0.08}, "states": [{"charge": 1, "net_spin_μB": 0, "structure_in_HSE06": "One Se lies on a 4-fold site of Si, with 3 Si at 2.45 Å and 1 In at 2.76 Å. One In lies on a 4-fold site of Si, with 3 Si at 2.50 Å and 1 Se at 2.76 Å. Those two atoms are 2.76 Å apart.", "relaxation_energy_eV": {"HSE06": 0.05, "DD-r²SCAN": 0.06, "HISS": 0.05, "r²SCAN": 0.04}, "phonon_energy_meV": {"HSE06": 16, "DD-r²SCAN": 16, "HISS": 18, "r²SCAN": 16}, "Huang_Rhys_factor": {"HSE06": 3.2, "DD-r²SCAN": 3.6, "HISS": 3.1, "r²SCAN": 2.8}}, {"charge": 0, "net_spin_μB": 1, "structure_in_HSE06": "One Se lies on a 4-fold site of Si, with 3 Si at 2.48 Å and 1 In at 2.74 Å. One In lies on a 4-fold site of Si, with 3 Si at 2.51 Å and 1 Se at 2.74 Å. Those two atoms are 2.74 Å apart.", "relaxation_energy_eV": {"HSE06": 0.04, "DD-r²SCAN": 0.05, "HISS": 0.05, "r²SCAN": 0.04}, "phonon_energy_meV": {"HSE06": 15, "DD-r²SCAN": 15, "HISS": 16, "r²SCAN": 15}, "Huang_Rhys_factor": {"HSE06": 2.9, "DD-r²SCAN": 3.3, "HISS": 2.8, "r²SCAN": 2.6}}], "electron_capture": {"reaction": "In_Si–Se_Si(+1) + e⁻ → In_Si–Se_Si(0)", "centre": "attractive", "energy_released_eV": {"HSE06": 0.19, "DD-r²SCAN": 0.27, "HISS": 0.2, "r²SCAN": 0.16}, "barrier_rests_on_an_extended_curve_in": "HSE06, DD-r²SCAN, HISS and r²SCAN", "barrier_on_the_curves_eV": {"HSE06": 0.15, "DD-r²SCAN": "0.3 to 0.6, by where the extension begins", "HISS": 0.15, "r²SCAN": 0.12}, "Marcus's_barrier_eV": {"HSE06": 0.11, "DD-r²SCAN": 0.22, "HISS": 0.11, "r²SCAN": 0.09}, "emitted_light_eV": {"HSE06": 0.15, "DD-r²SCAN": 0.22, "HISS": 0.15, "r²SCAN": 0.12}, "its_width_at_0_K_eV": {"HSE06": 0.06, "DD-r²SCAN": 0.06, "HISS": 0.06, "r²SCAN": 0.05}, "absorbed_light_that_frees_the_carrier_eV": {"HSE06": 0.24, "DD-r²SCAN": 0.33, "HISS": 0.25, "r²SCAN": 0.21}, "doubts_on_the_cross_section": "In HSE06 the capture releases over three times its relaxation energy, where one vibration gives far too little, and other routes usually take over. An attractive centre often captures much faster through its hydrogen-like states.", "direct_multiphonon_cross_section_at_300_K_cm²": {"HSE06": 3.7e-15, "HISS": 3.7e-15, "r²SCAN": 7.8e-15}, "its_range_among_the_hybrids_in_decades": 0.0, "in_HSE06": {"coupling_eV_per_u½Å": 0.03, "coupling_taken_at": "In_Si–Se_Si(+1)", "Sommerfeld_factor_at_300_K": 7.4, "coefficient_at_300_K_cm³_per_s": 7.7e-08, "cross_section_cm²": {"150 K": 8.1e-16, "450 K": 8e-15}, "its_activation_energy_near_300_K_eV": 0.06}}, "hole_capture": {"reaction": "In_Si–Se_Si(0) + h⁺ → In_Si–Se_Si(+1)", "centre": "neutral", "energy_released_eV": {"HSE06": 0.95, "DD-r²SCAN": 0.88, "HISS": 1.22, "r²SCAN": 0.61}, "barrier_on_the_curves_eV": {"HSE06": "over 2.5", "DD-r²SCAN": "over 2.5", "HISS": "over 2.5", "r²SCAN": 1.79}, "Marcus's_barrier_eV": {"HSE06": "over 2.5", "DD-r²SCAN": "over 2.5", "HISS": "over 2.5", "r²SCAN": 1.94}, "emitted_light_eV": {"HSE06": 0.89, "DD-r²SCAN": 0.82, "HISS": 1.17, "r²SCAN": 0.57}, "its_width_at_0_K_eV": {"HSE06": 0.07, "DD-r²SCAN": 0.07, "HISS": 0.08, "r²SCAN": 0.07}, "absorbed_light_that_frees_the_carrier_eV": {"HSE06": 0.99, "DD-r²SCAN": 0.93, "HISS": 1.27, "r²SCAN": 0.65}, "doubts_on_the_cross_section": "In HSE06 the capture releases over three times its relaxation energy, where one vibration gives far too little, and other routes usually take over.", "direct_multiphonon_cross_section_at_300_K_cm²": {"HSE06": "under 1e-24", "DD-r²SCAN": "under 1e-24", "HISS": "under 1e-24", "r²SCAN": "under 1e-24"}, "in_HSE06": {"coupling_eV_per_u½Å": 0.0013, "coupling_taken_at": "In_Si–Se_Si(+1)", "Sommerfeld_factor_at_300_K": 1.0}}, "agreement_between_methods": {"the_level_lies": {"in the gap's upper half": "HSE06, DD-r²SCAN, HISS and r²SCAN"}, "the_lower_barrier_on_the_curves_is": {"the electron's": "HSE06, HISS and r²SCAN"}, "the_electron's_capture_is": {"inverted": "HSE06, DD-r²SCAN, HISS and r²SCAN"}, "the_hole's_capture_is": {"inverted": "HSE06, DD-r²SCAN, HISS and r²SCAN"}, "range_of_λ_among_the_hybrids_as_percent_of_its_mean": 12}, "atoms_in_HSE06": {"orbital_that_takes_the_carrier": "By Löwdin's projections at x = 0.5 and one k-point, which can make like atoms differ, it has 13% on Si3 (mostly p), 13% on Si1 (mostly p), 11% on Si2 (mostly p) and 9% on Se1 (mostly s), and 20% on the half of the atoms that is furthest from the defect.", "bonds_and_near_distances_that_change_most_Å_from_+1_to_0": ["Si3–Se1 2.448 → 2.480", "Si2–Se1 2.448 → 2.479", "Si1–Se1 2.448 → 2.478", "Se1–In1 2.764 → 2.735", "Si3–Si8 2.364 → 2.342", "Si3–Si7 2.364 → 2.342"], "columns": "atom | place at x = 0, in Å from the defect's middle | move to x = 1, in Å | moments at x = 0 and 1, in μB", "nearest_atoms": ["Se1 | -0.80 -0.80 0.80 | -0.03 -0.03 0.03 | 0.00 0.06", "In1 | 0.80 0.80 -0.80 | -0.05 -0.05 0.05 | 0.00 0.02", "Si1 | -2.15 -2.15 -0.72 | -0.01 -0.01 -0.05 | 0.00 0.10", "Si2 | 0.72 -2.15 2.15 | 0.05 -0.01 0.01 | 0.00 0.10", "Si3 | -2.15 0.72 2.15 | -0.01 0.05 0.01 | 0.00 0.10", "Si4 | 2.14 -0.84 -2.14 | -0.01 0.01 0.01 | 0.00 0.00", "Si5 | 2.14 2.14 0.84 | -0.01 -0.01 -0.01 | 0.00 0.00", "Si6 | -0.84 2.14 -2.14 | 0.01 -0.01 0.01 | 0.00 0.00", "Si7 | -0.66 2.04 3.43 | -0.01 0.01 0.01 | 0.00 0.02", "Si8 | -3.43 2.04 0.66 | -0.01 0.01 0.01 | 0.00 0.02"]}, "curves_in_HSE06": {"columns": "x | Q in u½Å | the cell's energy in eV above its own minimum, of In_Si–Se_Si(+1) | of In_Si–Se_Si(0). Brackets mark a point that the curve leaves out, as one charge's electrons are changing their state there or before it, and a dash one that wasn't obtained.", "points": ["-7.00 | -9.07 | 2.593 | –", "-5.13 | -6.66 | 1.399 | (1.622)", "-3.38 | -4.38 | 0.603 | (0.814)", "-1.65 | -2.13 | 0.142 | (0.299)", "0.00 | 0.00 | 0.000 | 0.044", "0.25 | 0.32 | 0.003 | 0.025", "0.50 | 0.65 | 0.013 | 0.011", "0.75 | 0.97 | 0.029 | 0.003", "1.00 | 1.30 | 0.051 | 0.000", "2.77 | 3.59 | 0.387 | 0.145", "4.58 | 5.94 | 1.041 | 0.608", "6.39 | 8.29 | 2.000 | 1.403", "8.31 | 10.77 | 3.333 | 2.598"]}, "host_crystal": {"primitive_cell_Å": ["0.0000 2.7221 -2.7221", "-2.7221 -2.7221 0.0000", "0.0000 2.7221 2.7221"], "supercell_matrix": [[-3, -6, -3], [-3, 0, 3], [-3, 0, -3]], "nearest_image_Å": 16.3, "means_over_directions_in_HSE06": {"optical_permittivity": 11.22, "static_permittivity": 11.2}, "masses_of_one_band_and_valley_in_HSE06": {"electron": {"density_of_states": 0.32, "harmonic_mean": 0.26}, "hole": {"density_of_states": 0.57, "harmonic_mean": 0.22}}}, "run_times": ["HSE06 relaxation and search for lower electronic states in our DFT code, 3 runs (216 atoms): 29 to 37 s each on one H100.", "HSE06 in our DFT code: both charges' relaxations, the points of both curves, and the searches for lower electronic states (216 atoms): 281 s on one H100.", "HSE06 relaxation of the perfect supercell, and band edges in the primitive cell, in our DFT code (216 atoms): 23 s on one H200.", "HSE06 electron–phonon couplings with the band edges in our DFT code (216 atoms): 237 s on one H100.", "DD-r²SCAN in our DFT code: both charges' relaxations, the points of both curves, and the searches for lower electronic states (216 atoms): 654 s on one H100.", "DD-r²SCAN relaxation of the perfect supercell, and band edges in the primitive cell, in our DFT code (216 atoms): 22 s on one H200.", "HISS in our DFT code: both charges' relaxations, the points of both curves, and the searches for lower electronic states (216 atoms): 302 s on one H100.", "HISS relaxation of the perfect supercell, and band edges in the primitive cell, in our DFT code (216 atoms): 29 s on one H100.", "r²SCAN in our DFT code: both charges' relaxations, the points of both curves, and the searches for lower electronic states (216 atoms): 10,656 s on 32 vCPUs (Intel Xeon).", "r²SCAN relaxation of the perfect supercell, and band edges in the primitive cell, in our DFT code (216 atoms): 46 s on 32 vCPUs (AMD EPYC)."]}